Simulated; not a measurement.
{"formula": "Cr2NiRh2", "space_group": "C2/m", "property": "electric field gradients and quadrupole couplings", "method": {"name": "r²SCAN", "program": "our DFT code", "known_error": "In our tests on 74 crystals, none a known magnet or with a U, 83 quadrupole couplings lay typically 10% from the measured ones, but small ones can be far off, and in four salts with nearly degenerate d orbitals Fe's Mössbauer splittings were mostly 1.6 to 3 times too large."}, "notes": ["The gradients are for atoms at rest. Vzz is the tensor's principal value of largest size. A coupling is the size of eQVzz/h, for the isotope's tabulated quadrupole moment Q (Stone, IAEA, INDC(NDS)-0833, 2021).", "The gradient at Ni is less sure than the known error says. In our repeats of gradients over 0.3 × 10²¹ V/m² that passed our other checks, our DFT code's and VASP's sizes differed by over a quarter at 17 of 48 sites of Ni and 12 of 44 of Ir, against 4% of all others.", "The gradients are those of the magnetic state, whose order, uneven filling of the orbitals or slight distortion can give a site a gradient or an asymmetry that the structure's symmetry forbids. Where it makes a site's atoms differ, the largest is given. An NQR line leaves out the hyperfine field of that order, which would split it.", "The remaining notes are on the crystal's structure and ground state.", "r²SCAN puts the magnetic metals Cr, Fe and Co too low in energy beside many of their compounds, so one that has been made can seem unstable, most of all where that element is among its competing phases.", "r²SCAN can give a metal moments that are too large, or that the real one lacks, and can choose the wrong order.", "r²SCAN's large moments on Cr made several metals' volumes over 5% too large in our tests."], "caution": "Some of these results are doubtful; see the notes after them.", "values": {"sites": {"Cr": {"Vzz_1e21_V_per_m2": -0.46, "asymmetry": 0.4, "Vzz_axis": "along its bonds to Cr and Rh", "isotope": "53Cr", "quadrupole_coupling_size_MHz": 1.68, "highest_NQR_line_MHz": 0.864}, "Ni": {"Vzz_1e21_V_per_m2": 1.79, "asymmetry": 0.41, "isotope": "61Ni", "quadrupole_coupling_size_MHz": 7.01, "highest_NQR_line_MHz": 3.6}, "Rh": {"Vzz_1e21_V_per_m2": 0.72, "asymmetry": 0.42}}}, "structure": {"cell": {"a": 8.262, "b": 3.73, "c": 5.873, "beta": 134.45}, "sites": [["Cr", "4i", 0.2059, 0, 0.612], ["Ni", "2a", 0, 0, 0], ["Rh", "4i", 0.4061, 0, 0.2003]], "relaxed_in": "r²SCAN", "starting_structure": "a calculated one from the Alexandria database"}, "ground_state": {"method": "r²SCAN", "program": "our DFT code", "energy_above_hull_meV_per_atom": 87, "magnetic_order": "antiferromagnetic"}, "notes_on_the_results": {"notes": ["By Löwdin's projections, Cr's d orbitals hold 4.99 electrons, and dxy + dx²−y² − (dxz + dyz)/2 − dz² is −0.04, with z along the axis of Vzz. These counts move charge from anions to cations, so they compare only between sites with like neighbours, and to about 0.03 electron. A positive imbalance makes Vzz more positive, but uneven p orbitals, which aren't counted, often outweigh it.", "At Ni and Rh, a coarser mesh of k-points may change the gradient by up to a quarter, or by 0.04 × 10²¹ V/m² where it is small."]}, "run_times": {"this_property": ["Our DFT code, r²SCAN single point with electric field gradients, 2 runs (5 atoms, spin-polarised): 78 s (2,916 k-points) and 2.2 min (6,000 k-points) on 16 vCPUs (AMD EPYC).", "Our DFT code, r²SCAN single point (5 atoms, 1,296 k-points, spin-polarised): 49 s on 16 vCPUs (AMD EPYC).", "Together these used 69 vCPU-minutes."]}}